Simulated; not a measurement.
{"formula": "LaCe2YP4", "space_group": "P2/m", "property": "magnetic ground state among collinear orders", "method": {"name": "r²SCAN", "program": "dft", "known_error": "On compounds of Ce, Yb and the actinides in our tests, it told rightly whether a magnet has a net moment or is an antiferromagnet in 29 of 41, and gave moments to 30 of 43 that have no magnetic order. Its competing phases and elements may have used any of our builds. Put on one zero, their energies agreed within 0.13 meV per atom in nine of ten, but about one magnetic run in fifty ended in another state."}, "notes": ["The moments are spins alone, and a site's is that within a sphere whose radius is about 0.4 of its atom's shortest bond.", "A label such as Ce1 counts that element's sites, in the structure's order.", "The polarisation is averaged over about 0.1 eV.", "r²SCAN leaves the 4f electron of trivalent Ce at the Fermi level, which can make an insulator a metal. A partly filled 4f shell has several states in r²SCAN, and a calculation can end in one that is up to 0.1 eV per atom above the lowest.", "r²SCAN can give a metal moments that are too large, or that the real one lacks, and can choose the wrong order.", "The moment on Ce is the spin alone, without the orbital moment, which opposes the spin and is usually larger."], "caution": "Some of these results are doubtful; see the notes after them.", "structure": {"cell": {"a": 7.219, "b": 4.171, "c": 7.226, "beta": 109.45}, "sites": [["La", "1a", 0, 0, 0], ["Ce", "1e", 0.5, 0.5, 0], ["Ce", "1g", 0.5, 0, 0.5], ["Y", "1f", 0, 0.5, 0.5], ["P", "2m", 0.2471, 0, 0.742], ["P", "2n", 0.2524, 0.5, 0.2582]], "relaxed_in": "r²SCAN", "starting_structure": "a calculated one from the Alexandria database"}, "values": {"magnetic_order": "ferromagnetic", "kind_of_order_is_decided_in_this_method": false, "net_moment_μB_per_formula_unit": 1.71, "magnetisation_T": 0.097, "site_moments_μB": {"Ce1": 0.9, "Ce2": 0.78}, "spin_polarisation_at_fermi_level_percent": 83, "list_of_orders": [{"order": "parallel spins", "energy_meV_per_magnetic_atom": 0}, {"order": "spins opposed in none of the Ce1–Ce1 pairs at 4.17 Å, none of the Ce1–Ce2 pairs at 4.17 Å and half of the Ce1–Ce1 pairs at 7.22 Å", "energy_meV_per_magnetic_atom": 0.2}, {"order": "spins opposed in none of the Ce1–Ce1 pairs at 4.17 Å, half of the Ce1–Ce2 pairs at 4.17 Å and half of the Ce1–Ce1 pairs at 7.22 Å", "energy_meV_per_magnetic_atom": 1.5}, {"order": "spins opposed in all of the Ce1–Ce1 pairs at 4.17 Å, half of the Ce1–Ce2 pairs at 4.17 Å and half of the Ce1–Ce1 pairs at 7.22 Å", "energy_meV_per_magnetic_atom": 2.5}]}, "ground_state": {"method": "r²SCAN", "program": "dft", "energy_above_hull_meV_per_atom": 13}, "notes_on_the_results": {"notes": ["By their coarse meshes of k-points, the list's energies can be several meV off.", "The magnetic order is undecided, since the lowest states are too close to rank with confidence. One of them has opposed spins and no net moment, and the values are for another.", "This is the lowest state found from 13 collinear starts. The list's distances and energies, per Ce, are from rougher runs with fewer k-points, on the structure relaxed from parallel spins. With the full k-points, and relaxed only where that promised a gain, the best other state lies 0.5 meV per Ce higher. The list leaves out further states, from +2.6 up."]}}